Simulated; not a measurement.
{"formula": "Bi2O(SO4)2", "space_group": "P-1", "property": "Seebeck coefficient against doping and temperature", "of": {"carriers": "electrons"}, "method": {"name": "Boltzmann equation at a constant relaxation time, on HSE06's bands without spin–orbit coupling, as our own script fitted them to its levels and r²SCAN's", "program": "The DFT code and BoltzTraP2 26.3.1", "known_error": "In our only tests with gaps over 1 eV in r²SCAN, on three oxides and TiCoSb, whose gaps reach 2.2 eV, it fell short of all 14 measured coefficients, typically by a third. Those tests were with spin–orbit coupling."}, "notes": ["BoltzTraP2 interpolated the bands from 108 k-points that symmetry leaves distinct, and misses further points near the edges by about 2 meV.", "Each mass is that of one parabolic band with as many electrons and the same conductivity or Seebeck coefficient.", "While one sign of carrier conducts, the coefficient depends on how the relaxation time changes with energy, and not on its length. The second set of values has scattering in proportion to the density of states, which in doped crystals missed measurements by more, nearly always falling short, and sometimes had the wrong sign.", "The highest power factor is sought among the dopings of 10¹⁷ to 10²¹ per cm³ that give the coefficient the carriers' own sign, and leave the Fermi level within 0.5 eV of the gap.", "Doping only moves the Fermi level in the static crystal's bands, which is crude at 10²¹ per cm³. Phonon drag and polarons are left out, and whether the crystal can be so doped or so heated isn't calculated.", "The remaining notes are on the crystal's structure and ground state.", "With spin–orbit coupling a gap in r²SCAN is usually too narrow, so it needn't be nearer the real one than the gap without."], "caution": "Some of these results are doubtful; see the notes after them.", "structure": {"cell": {"a": 6.752, "b": 11.268, "c": 14.283, "alpha": 79.68, "beta": 88.19, "gamma": 89.53}, "sites": [["Bi", "2i", 0.1561, 0.0062, 0.3629], ["Bi", "2i", 0.1679, 0.4571, 0.8447], ["Bi", "2i", 0.2242, 0.1359, 0.8696], ["Bi", "2i", 0.2493, 0.3676, 0.6217], ["Bi", "2i", 0.321, 0.2688, 0.0888], ["Bi", "2i", 0.3195, 0.7034, 0.6257], ["S", "2i", 0.1844, 0.8133, 0.8141], ["S", "2i", 0.2005, 0.314, 0.3298], ["S", "2i", 0.2562, 0.6675, 0.401], ["S", "2i", 0.263, 0.9462, 0.1152], ["S", "2i", 0.3176, 0.5728, 0.0793], ["S", "2i", 0.3354, 0.0822, 0.5839], ["O", "2i", 0.0215, 0.7765, 0.8841], ["O", "2i", 0.0411, 0.2915, 0.404], ["O", "2i", 0.0951, 0.5971, 0.3708], ["O", "2i", 0.1068, 0.8897, 0.0689], ["O", "2i", 0.1071, 0.8706, 0.7199], ["O", "2i", 0.1293, 0.3758, 0.2386], ["O", "2i", 0.1633, 0.6255, 0.1334], ["O", "2i", 0.1832, 0.7876, 0.4147], ["O", "2i", 0.1959, 0.0097, 0.5352], ["O", "2i", 0.1947, 0.3043, 0.7694], ["O", "2i", 0.1811, 0.9776, 0.206], ["O", "2i", 0.2153, 0.1269, 0.6594], ["O", "2i", 0.2266, 0.4677, 0.042], ["O", "2i", 0.2326, 0.2783, 0.9486], ["O", "2i", 0.2533, 0.5237, 0.6871], ["O", "2i", 0.2906, 0.1943, 0.3148], ["O", "2i", 0.2959, 0.703, 0.7941], ["O", "2i", 0.3245, 0.06, 0.0509], ["O", "2i", 0.3233, 0.8918, 0.8497], ["O", "2i", 0.327, 0.6018, 0.4952], ["O", "2i", 0.3646, 0.3808, 0.3634], ["O", "2i", 0.3842, 0.6607, 0.9955], ["O", "2i", 0.4159, 0.1832, 0.5157], ["O", "2i", 0.4225, 0.6781, 0.3308], ["O", "2i", 0.4301, 0.8624, 0.135], ["O", "2i", 0.4826, 0.5243, 0.1399], ["O", "2i", 0.4943, 1.0007, 0.6275]], "relaxed_in": "r²SCAN", "starting_structure": "a measured one from the Crystallography Open Database"}, "values": {"net_doping_per_cm3": [1e+18, 1e+19, 1e+20, 1e+21], "seebeck_coefficient_microvolt_per_K": {"300 K": [-598, -400, -200, -7], "600 K": [-636, -438, -237, -26], "900 K": [-656, -458, -258, -52]}, "seebeck_coefficient_with_scattering_by_density_of_states_microvolt_per_K": {"300 K": [-613, -416, -225, -7], "600 K": [-660, -462, -261, -13], "900 K": [-670, -471, -269, -29]}, "seebeck_coefficient_by_axis_microvolt_per_K": {"best conducting": {"300 K": [-608, -410, -209, -7], "600 K": [-642, -443, -241, -19], "900 K": [-657, -458, -257, -39]}, "second": {"300 K": [-535, -336, -129, -45], "600 K": [-571, -372, -170, -186], "900 K": [-628, -430, -236, -190]}, "third": {"300 K": [-532, -334, -132, -116], "600 K": [-608, -410, -218, -219], "900 K": [-753, -556, -372, -246]}}, "conductivity_over_relaxation_time_1e18_per_ohm_m_s": {"300 K": [0.0099, 0.098, 0.95, 6.4], "600 K": [0.0086, 0.086, 0.84, 5.9], "900 K": [0.0076, 0.076, 0.75, 5.3]}, "conductivity_over_relaxation_time_by_axis_1e18_per_ohm_m_s": {"best conducting": {"300 K": [0.026, 0.26, 2.5, 19], "600 K": [0.024, 0.24, 2.3, 17], "900 K": [0.021, 0.21, 2.1, 15]}, "second": {"300 K": [0.0037, 0.036, 0.3, 0.21], "600 K": [0.0019, 0.019, 0.16, 0.57], "900 K": [0.0013, 0.013, 0.12, 0.86]}, "third": {"300 K": [0.00043, 0.0042, 0.033, 0.078], "600 K": [0.00023, 0.0023, 0.021, 0.21], "900 K": [0.00024, 0.0024, 0.023, 0.36]}}, "fermi_level_above_the_conduction_band_bottom_eV": {"300 K": [-0.13, -0.07, 0.0, 0.21], "600 K": [-0.29, -0.17, -0.05, 0.21], "900 K": [-0.47, -0.29, -0.1, 0.19]}, "conductivity_mass_in_electron_masses": {"300 K": [2.9, 2.9, 3.0, 4.4], "600 K": [3.3, 3.3, 3.3, 4.8], "900 K": [3.7, 3.7, 3.8, 5.4]}, "seebeck_mass_in_electron_masses": {"300 K": [2.3, 2.2, 2.1, 0.25], "600 K": [1.5, 1.5, 1.4, 0.44], "900 K": [1.2, 1.2, 1.1, 0.58]}, "highest_power_factor_over_relaxation_time_1e10_W_per_m_K2_s": {"300 K": 3.8, "600 K": 5.0, "900 K": 5.6}, "doping_at_that_power_factor_per_cm3": {"300 K": 1e+20, "600 K": 2e+20, "900 K": 2e+20}, "seebeck_coefficient_at_that_power_factor_microvolt_per_K": {"300 K": -183, "600 K": -188, "900 K": -192}, "gap_of_these_bands_eV": 5.19}, "ground_state": {"method": "r²SCAN", "program": "dft", "energy_above_hull_meV_per_atom": 0, "magnetic_order": "none"}, "notes_on_the_results": {"notes": ["The bands are r²SCAN's, corrected by a fit to HSE06's own levels at 45 k-points. Near the edges the fit misses a point that is left out of it by about 16 meV, on average.", "The bands have a gap of 5.19 eV, against a gap of 4.37 eV in r²SCAN.", "Within 0.3 eV of their bottom, the conduction bands have minima at the zone-boundary point k = (0.5, 0, 0.5) (one valley). Here k is in the reciprocal axes of the conventional cell. Near the valence band's top the fit misses one of HSE06's own levels by 66 meV. Valleys with a barrier of under 15 meV between them count as one.", "These bands leave out spin–orbit coupling, which in so large a cell could need more than the 108 GiB of memory that we gave a run. It would change the coefficient wherever it splits or moves a band's edge. In the DFT code's r²SCAN, the bands have a gap of 3.50 eV with it, and a gap of 4.37 eV without.", "The values without an axis are for grains of all orientations side by side. In so low a symmetry the axes are the conductivity's principal ones, which are found anew at each doping and temperature. It can conduct under 5% as well along the second and along the third as it does at best, so the coefficient there is of little use.", "The remaining notes are on the crystal's structure and ground state.", "The ground state's band edges weren't searched for again with spin–orbit coupling, so its gap with that may be too wide.", "Without spin–orbit coupling, a wide gap in r²SCAN of an oxide of Bi is typically within about 10% of the measured edge of absorption."]}, "run_times": {"this_property": ["r²SCAN single point with band energies, 6 runs (78 atoms, 12 k-points): from 18 s (bands at 8 k-points) to 1.9 min (bands at 41 k-points) on 16 vCPUs, summing to 6.7 min.", "Gaussian-process model of a hybrid's correction to the bands, 4 runs: 1 to 3 s each on 4 vCPUs (AMD EPYC), summing to 8 s.", "HSE06 single point with band energies, 7 runs (78 atoms, 4 k-points, bands at 6 k-points, light settings): 36 s to 1.8 min each on 32 vCPUs, summing to 8.4 min.", "BoltzTraP2, band interpolation and Boltzmann transport (78 atoms, 50 bands, 108 irreducible k-points): 5 s on 4 vCPUs (AMD EPYC).", "BoltzTraP2, band interpolation and search for valleys (78 atoms, 50 bands, 108 irreducible k-points): 2 s on 4 vCPUs (AMD EPYC).", "Together these used 6.3 vCPU-hours."]}}